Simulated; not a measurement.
{"formula": "Au2Zn8Ga", "space_group": "C2/m", "property": "Mössbauer parameters", "of": {"nucleus": "197Au"}, "method": {"name": "r²SCAN", "program": "dft", "known_error": "Those of linear gold(I) were 11 to 38% too small, and those of square-planar gold(III) up to 1.9 mm/s off, most of all where the measured one is near zero."}, "notes": ["Spin–orbit coupling is left out, which can move the gradients at and beside Au. In our tests it moved some heavy elements' by next to nothing, and Bi's in Bi₂Se₃ by over half.", "The line was fitted to shifts from −1.47 to +2.45 mm/s, so one outside that range may be further off."], "structure": {"cell": {"a": 13.63, "b": 3.838, "c": 6.542, "beta": 100.54}, "sites": [["Au", "4i", 0.2747, 0, 0.3324], ["Zn", "4i", 0.0941, 0, 0.4752], ["Zn", "4i", 0.1785, 0, 0.9244], ["Zn", "4i", 0.3606, 0, 0.7853], ["Zn", "4i", 0.4615, 0, 0.2762], ["Ga", "2a", 0, 0, 0]], "relaxed_in": "r²SCAN", "starting_structure": "a calculated one from the Alexandria database"}, "values": {"sites": {"Au": {"isomer_shift_mm_per_s": null, "quadrupole_splitting_mm_per_s": -1.07, "Vzz_1e21_V_per_m2": -9.88, "asymmetry": 0.39, "Vzz_axis": "along a (towards a neighbouring Zn)"}}}, "ground_state": {"method": "r²SCAN", "program": "dft", "energy_above_hull_meV_per_atom": 65, "magnetic_order": "none"}, "notes_on_the_results": {"notes": ["The parameters are for atoms at rest. Velocities are for the γ ray of 77.3 keV. The splitting has the sign of eQVzz, for the ground level's tabulated quadrupole moment Q of +547 mb (Stone, IAEA, INDC(NDS)-0833, 2021).", "At Au the isomer shift comes out as +2.54 mm/s.", "At Au, a coarser mesh of k-points changes the quadrupole splitting by 0.06 mm/s.", "By Löwdin's projections in the DFT code, Au's d orbitals hold 9.76 electrons, and dxy + dx²−y² − (dxz + dyz)/2 − dz² is +0.01, with z along the axis of Vzz. These counts move charge from anions to cations, so they compare only between sites with like neighbours, and to about 0.03 electron. A positive imbalance makes Vzz more positive, but uneven p orbitals, which aren't counted, often outweigh it.", "The isomer shift is against a source in Pt, from the density at the nucleus by a straight line that is fitted to the measured shifts of 12 sites. It misses those by nearly a fifth of their range, so the shift isn't given as a value."]}, "run_times": {"this_property": ["r²SCAN single point with electric field gradients (11 atoms, 1,152 k-points): 2.0 min on 4 vCPUs (Intel Xeon).", "r²SCAN single point with electric field gradients on a coarser k-mesh as a check (11 atoms, 600 k-points): 61 s on 4 vCPUs (Intel Xeon).", "r²SCAN single point (11 atoms, 600 k-points): 21 s on 16 vCPUs (AMD EPYC).", "Together these used 18 vCPU-minutes."]}}